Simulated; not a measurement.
{"formula": "Ga27As26N", "space_group": "P1", "property": "effective masses", "method": {"name": "r²SCAN without spin–orbit coupling or phonons, as the bare bands' conductivity masses, averaged over each edge's carriers at 300 K", "program": "The DFT code and BoltzTraP2 26.3.1", "known_error": "In our tests against HSE06 with spin–orbit coupling, r²SCAN's mean masses were 8% off for the electrons of 12 semiconductors and 13% off for the holes of nine, which were mostly too light."}, "notes": ["A carrier's mass is the harmonic mean over directions.", "The distance to the next band is the least at one k-point, among the states within 0.1 eV of the edge.", "A density-of-states mass gives the effective density of states at 300 K, and can lie under the conductivity mass where a band isn't parabolic.", "The calculated cell is nearly 27 copies of a smaller one. That folds the bands, so the next band can be the same one, brought from another wavevector."], "caution": "Some of these results are doubtful; see the notes after them.", "values": {"electron_mass_mₑ": 0.063, "electron_masses_by_direction_mₑ": {"at 9° from c": 0.064, "across that direction": 0.062}, "electron_density_of_states_mass_mₑ": 0.056, "effective_density_of_conduction_states_at_300_K_per_cm3": 3.3e+17, "distance_to_the_next_conduction_band_eV": 1.14, "hole_mass_mₑ": 0.44, "hole_masses_by_direction_mₑ": {"at 28° from the normal to the bc plane": 0.34, "at 15° from [110]": 0.43, "at 16° from the normal to the ab plane": 0.64}, "hole_density_of_states_mass_mₑ": 1.1, "effective_density_of_valence_states_at_300_K_per_cm3": 2.8e+19, "distance_to_the_next_valence_band_eV": 0.0}, "structure": {"cell": {"a": 6.882, "b": 13.181, "c": 14.335, "alpha": 67.9, "beta": 85.42, "gamma": 85.01}, "sites": [["Ga", "1a", 0, 0, 0], ["Ga", "1a", 0.0177, 0.1609, 0.4059], ["Ga", "1a", 0.0405, 0.0774, 0.6989], ["Ga", "1a", 0.1148, 0.2237, 0.1156], ["Ga", "1a", 0.1475, 0.2975, 0.8168], ["Ga", "1a", 0.1812, 0.3713, 0.5194], ["Ga", "1a", 0.2198, 0.4449, 0.2231], ["Ga", "1a", 0.2599, 0.5225, 0.9256], ["Ga", "1a", 0.2938, 0.5942, 0.6295], ["Ga", "1a", 0.3386, 0.6636, 0.334], ["Ga", "1a", 0.3704, 0.7435, 0.0373], ["Ga", "1a", 0.4067, 0.8224, 0.7366], ["Ga", "1a", 0.4372, 0.8952, 0.4421], ["Ga", "1a", 0.482, 0.9686, 0.1477], ["Ga", "1a", 0.5194, 0.041, 0.8449], ["Ga", "1a", 0.573, 0.1292, 0.5289], ["Ga", "1a", 0.605, 0.1901, 0.2831], ["Ga", "1a", 0.6293, 0.2587, 0.9705], ["Ga", "1a", 0.6667, 0.3339, 0.6692], ["Ga", "1a", 0.7044, 0.3786, 0.3759], ["Ga", "1a", 0.7416, 0.4822, 0.0754], ["Ga", "1a", 0.7755, 0.5571, 0.7779], ["Ga", "1a", 0.8087, 0.6281, 0.4793], ["Ga", "1a", 0.8485, 0.6998, 0.1887], ["Ga", "1a", 0.8888, 0.7797, 0.8882], ["Ga", "1a", 0.9213, 0.8525, 0.5898], ["Ga", "1a", 0.9612, 0.9253, 0.2972], ["As", "1a", 0.0252, 0.804, 0.0298], ["As", "1a", 0.0615, 0.8817, 0.7291], ["As", "1a", 0.0897, 0.9627, 0.4333], ["As", "1a", 0.1371, 0.0294, 0.1391], ["As", "1a", 0.1745, 0.1032, 0.8408], ["As", "1a", 0.2103, 0.1797, 0.5378], ["As", "1a", 0.2466, 0.2488, 0.259], ["As", "1a", 0.2868, 0.3262, 0.9562], ["As", "1a", 0.3226, 0.3991, 0.6586], ["As", "1a", 0.368, 0.4664, 0.363], ["As", "1a", 0.3983, 0.5482, 0.066], ["As", "1a", 0.4342, 0.6257, 0.7666], ["As", "1a", 0.4671, 0.6983, 0.4716], ["As", "1a", 0.5096, 0.7718, 0.1768], ["As", "1a", 0.5456, 0.8452, 0.8783], ["As", "1a", 0.5833, 0.927, 0.577], ["As", "1a", 0.6216, 0.9983, 0.2883], ["As", "1a", 0.6572, 0.0671, 0.9875], ["As", "1a", 0.6947, 0.1435, 0.6832], ["As", "1a", 0.7669, 0.2855, 0.1136], ["As", "1a", 0.8032, 0.3612, 0.8104], ["As", "1a", 0.836, 0.4308, 0.5079], ["As", "1a", 0.8742, 0.5021, 0.2193], ["As", "1a", 0.9155, 0.5848, 0.917], ["As", "1a", 0.9494, 0.6567, 0.6188], ["As", "1a", 0.9932, 0.7295, 0.3248], ["N", "1a", 0.7264, 0.2146, 0.3984]], "relaxed_in": "r²SCAN", "starting_structure": "a calculated one from the Open Quantum Materials Database"}, "ground_state": {"method": "r²SCAN", "program": "dft", "energy_above_hull_meV_per_atom": 28, "magnetic_order": "none"}, "notes_on_the_results": {"notes": ["A check of the slopes at some points suggests that the interpolation makes the holes about 9% too heavy.", "The remaining notes are on the crystal's structure and ground state.", "At its size, the gap in r²SCAN is typically 20 to 40% too narrow, by our tests, and can be under half the real one."]}, "run_times": {"this_property": ["r²SCAN single point with band energies, 6 runs (54 atoms, 24 k-points): from 3.2 min (bands at 28 k-points) to 27 min (bands at 320 k-points) on 16 vCPUs, summing to 1.7 h.", "BoltzTraP2, band interpolation and Boltzmann transport (54 atoms, 5 bands, 744 irreducible k-points): 22 s on 4 vCPUs (AMD EPYC).", "Together these used 27 vCPU-hours."]}}